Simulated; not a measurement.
{"formula": "Ga2AsP", "space_group": "I-42d", "property": "lattice thermal conductivity", "of": {"temperature_K": 300}, "method": {"name": "the phonons' Boltzmann equation with three-phonon, four-phonon and isotope scattering, and wave-like tunnelling between branches, on forces from r²SCAN", "program": "The DFT code, phono3py 4.13 and FourPhonon 1.3, with our own scripts for the force constants", "known_error": "In our test of r²SCAN near 300 K on 44 crystals that are bonded in three dimensions, it lay typically 13% above single crystals' measured values and 50% above polycrystals', and one in ten was off by a factor of 2."}, "notes": ["As and P are ordered here on sites with like surroundings, over which a real sample may mix them at random. The conductivity is the ordered model's. Scattering by disorder is left out, so the disordered alloy's may be several times lower, above all where it mixes unlike masses.", "The conductivity is a mean over directions, for the perfect lattice as it is at 0 K, whether or not that survives to this temperature.", "The force constants were fitted to the forces in 140 randomly displaced supercells, with Born charges found by perturbation theory with r²SCAN.", "The strongest bonds set the cubic forces' share, which says little of a loosely held atom.", "The carriers' medians are weighted by the heat that each mode carries, and that of the free path needn't be the product of the other two. These medians follow whichever modes still carry the heat, so more scattering can raise them.", "Branches are counted from the lowest at each wavevector.", "The phonons' mesh has 1,210 wavevectors, and a listed mode's share of the heat is that of all its equivalent wavevectors together. The modes nearest Γ also stand for the longer waves that the mesh misses, so their shares, and those of the lowest frequencies, depend on the mesh.", "Tunnelling between branches is in the conductivity, and is left out of the shares of the heat and of the medians. Tunnelling isn't calculated again for any figure in grains, with one isotope or without four-phonon scattering.", "The grains' walls are taken to scatter every phonon.", "Wavevectors q are in the reciprocal axes of the conventional cell.", "The remaining notes are on the crystal's structure and ground state.", "The gap in r²SCAN is typically 20 to 30% too narrow, by our tests."], "structure": {"cell": {"a": 5.558, "c": 11.104}, "sites": [["Ga", "8d", 0.2621, 0.25, 0.125], ["As", "4a", 0, 0, 0], ["P", "4b", 0, 0, 0.5]], "relaxed_in": "r²SCAN", "starting_structure": "a calculated one from the Alexandria database"}, "values": {"conductivity_W_per_m_K": 41, "conductivity_by_axis_W_per_m_K": {"a": 41, "b": 41, "c": 40}, "isotopically_pure_conductivity_W_per_m_K": 42, "conductivity_in_100_nm_grains_W_per_m_K": 12, "lattice_thermal_diffusivity_mm2_per_s": 24, "isochoric_heat_capacity_MJ_per_m3_K": 1.74, "heat_carriers": {"median_free_path_nm": 440, "median_speed_km_per_s": 2.9, "median_lifetime_ps": 120, "percent_of_heat_capacity_that_carries_half_the_heat": 0.76}, "frequency_below_which_heat_is_carried_cm-1": {"50%": 54, "90%": 118}, "percent_of_heat_by_frequency_cm-1": {"0 to 40": 33, "40 to 60": 25, "60 to 80": 21, "80 to 100": 7, "100 to 120": 4, "120 to 140": 2, "140 to 160": 2, "160 to 180": 1, "over 180": 4}, "percent_of_heat_by_branch": {"1": 32, "2": 22, "3": 28, "4": 2, "5": 2, "6": 2, "7 to 24": 12}, "modes_that_carry_the_most_heat": [{"branch": 3, "at": "q = (1/11, 0, 0)", "equivalent_wavevectors": 4, "frequency_cm-1": 29, "speed_km_per_s": 5.2, "lifetime_ps": 720, "percent_of_heat": 6.7}, {"branch": 1, "at": "q = (1/11, 0, 1/5)", "equivalent_wavevectors": 8, "frequency_cm-1": 22, "speed_km_per_s": 2.6, "lifetime_ps": 810, "percent_of_heat": 3.6}, {"branch": 3, "at": "q = (0, 0, 1/5)", "equivalent_wavevectors": 2, "frequency_cm-1": 31, "speed_km_per_s": 5.1, "lifetime_ps": 680, "percent_of_heat": 3.5}, {"branch": 3, "at": "q = (1/11, 0, 1/5)", "equivalent_wavevectors": 8, "frequency_cm-1": 46, "speed_km_per_s": 5.4, "lifetime_ps": 180, "percent_of_heat": 3.4}, {"branch": 1, "at": "q = (1/11, 1/11, 0)", "equivalent_wavevectors": 4, "frequency_cm-1": 21, "speed_km_per_s": 2.6, "lifetime_ps": 1100, "percent_of_heat": 2.2}, {"branch": 1, "at": "q = (2/11, 1/11, 1/5)", "equivalent_wavevectors": 16, "frequency_cm-1": 40, "speed_km_per_s": 2.9, "lifetime_ps": 250, "percent_of_heat": 2.0}, {"branch": 3, "at": "q = (2/11, 0, 0)", "equivalent_wavevectors": 4, "frequency_cm-1": 57, "speed_km_per_s": 5.0, "lifetime_ps": 300, "percent_of_heat": 2.0}, {"branch": 2, "at": "q = (1/11, 1/11, 1/5)", "equivalent_wavevectors": 8, "frequency_cm-1": 29, "speed_km_per_s": 2.8, "lifetime_ps": 420, "percent_of_heat": 1.9}], "heat_capacity_weighted_anharmonic_linewidth_percent_of_frequency": 0.52, "cubic_forces_at_classical_thermal_displacements_percent_of_harmonic": 16, "four_phonon_percent_of_heat_carrying_phonons_scattering": 9, "tunnelling_percent_of_conductivity": 1}, "measured": ["Measured on GaP0.5As0.5 (alloy, F-43m): thermal conductivity 0.14 W/(cm K), or 14 W/(m K) (polycrystal, 273 K, Te-, Se- or Si-doped, n = 2-4e18 cm-3).", "Measured on GaP0.5As0.5 (alloy, F-43m): thermal conductivity 0.14 W/(cm K) (polycrystal, 273 K, Te-, Se- or Si-doped, n = 2-4e18 cm-3)."], "ground_state": {"method": "r²SCAN", "program": "dft", "energy_above_hull_meV_per_atom": 3, "magnetic_order": "none"}, "notes_on_the_results": {"notes": ["The conductivity would be 10% higher without four-phonon scattering, and 1% lower in the relaxation-time approximation.", "Our own correction for the longest sound waves, which phono3py's mesh samples poorly, gives 13% of the conductivity.", "A separate calculation of its harmonic spectrum, by frozen waves, found no imaginary mode at its own wavevectors.", "The remaining notes are on the crystal's structure and ground state.", "An estimate puts this formula's other structure higher. It rests on a stored DFT result in the DFT code's r²SCAN+rVV10, shifted by a fit to the scale of the DFT code's r²SCAN. Only the shift depends on a structure that a learned potential relaxed."]}, "run_times": {"this_property": ["Drawing of randomly displaced supercells: 2 s on 4 vCPUs (Intel Xeon).", "r²SCAN single point, 66 runs: from 9 s (40 atoms, 9 k-points) to 26 s (40 atoms, 24 k-points) on 16 vCPUs (AMD EPYC), summing to 13 min.", "r²SCAN single point, 78 runs: from 13 s to 36 s (both of those: 32 atoms, 12 k-points) on 4 vCPUs (AMD EPYC), summing to 32 min.", "r²SCAN DFPT permittivity and Born charges with their ground state (8 atoms, 5×5×5 k-mesh, 8×8×8 k-mesh for the density and further k-points of its own for the field's response): 27 s on 16 vCPUs (AMD EPYC).", "phono3py and FourPhonon, phonon Boltzmann transport with three-phonon scattering and randomly sampled four-phonon processes, after a fit of force constants to given forces (8 atoms, 1,210 three-phonon q-points): 2.5 min on 16 vCPUs (AMD EPYC).", "Together these used 6.5 vCPU-hours."]}}